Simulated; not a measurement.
{"formula": "V12ZnAl3", "space_group": "Pmmm", "property": "a calculation that gave no result", "of": {"calculation": "magnetocrystalline anisotropy", "settings": {"functional": "r2SCAN", "self-consistent": false}}, "method": {"name": "magnetocrystalline anisotropy, for the crystal as relaxed in r²SCAN", "program": "dft"}, "notes": ["The remaining notes are on the crystal's structure and ground state.", "r²SCAN can give a metal moments that are too large, or that the real one lacks, and can choose the wrong order."], "structure": {"cell": {"a": 4.771, "b": 4.779, "c": 9.567}, "sites": [["V", "2i", 0.2492, 0, 0], ["V", "2j", 0.2495, 0, 0.5], ["V", "2r", 0, 0.5, 0.1234], ["V", "2r", 0, 0.5, 0.3712], ["V", "4v", 0.5, 0.2497, 0.2504], ["Zn", "1f", 0.5, 0.5, 0], ["Al", "1h", 0.5, 0.5, 0.5], ["Al", "2q", 0, 0, 0.2506]], "relaxed_in": "r²SCAN", "starting_structure": "a calculated one from the Alexandria database"}, "ground_state": {"method": "r²SCAN", "program": "dft", "energy_above_hull_meV_per_atom": 92, "magnetic_order": "ferromagnetic"}, "notes_on_the_results": {"notes": ["The anisotropy is not settled, since the spins' response to spin–orbit coupling comes out unstable. An unstable response may be the method's fault, or the calculated collinear order may be no minimum."]}, "run_times": {"this_calculation": ["r²SCAN single point with force-theorem magnetic anisotropy, stopped by an error, 3 runs (16 atoms, 160 k-points, spin-polarised): 58 s to 3.0 min each on 16 vCPUs (AMD EPYC), summing to 5.0 min."]}}